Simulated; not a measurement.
{"formula": "TiPd2Zn", "space_group": "I4/mmm", "property": "relaxed structure and formation energy", "method": {"name": "r²SCAN", "program": "dft", "known_error": "On alloys and other crystals with few anions or none in our tests, it missed measured formation enthalpies by 0.05 eV per atom and volumes by 1.5% on average. Its competing phases and elements may have used one too. Put on one zero, their energies agreed within 0.13 meV per atom in nine of ten, but about one magnetic run in fifty ended in another state."}, "notes": ["A learned potential took the relaxation's first steps, and DFT finished it. No distortion of lower symmetry was looked for, except any that an order of spins or orbitals brings, so the crystal may be unstable against one.", "The hull is built from a list of measured and predicted phases of these elements, in the same method. Most of those were relaxed by a learned potential and then loosely by DFT, which in a few left the potential's cell as it was.", "In our tests the cohesive energies of 22 transition metals missed by 0.4 eV per atom on average, and a compound carries its elements' errors in proportion.", "The states at the Fermi level are averaged over about 0.1 eV.", "The formation energy is relative to ω-Ti (lower in r²SCAN than its usual form), fcc Pd (ferromagnetic in r²SCAN, unlike the real metal; the moments lower that metal by about 10 meV per Pd atom) and hcp Zn."], "caution": "Some of these results are doubtful; see the notes after them.", "values": {"formation_energy_eV_per_atom": -0.634, "energy_above_hull_meV_per_atom": 0, "cohesive_energy_eV_per_atom": 4.22, "band_gap_eV": 0.0, "states_at_fermi_level_per_eV_per_atom": 0.32, "unenhanced_sommerfeld_coefficient_mJ_per_K2_per_mol_of_atoms": 0.75, "density_g_per_cm3": 9.32, "volume_Å3_per_atom": 14.53, "magnetic_order": "none", "dimensions_of_bonding": 3, "is_polar": false, "nearest_neighbours_Å": {"Pd–Zn": 2.71, "Ti–Pd": 2.71}, "neighbours": {"Ti": "8 Pd at 2.71 Å and 4 Zn at 2.80 Å [cuboctahedron]", "Pd": "4 Ti at 2.71 Å, 4 Zn at 2.71 Å and 4 Pd at 2.80 Å [cuboctahedron]", "Zn": "8 Pd at 2.71 Å and 4 Ti at 2.80 Å [cuboctahedron]"}, "shortest_distances_of_other_pairs_Å": {"Ti–Ti": 3.95, "Zn–Zn": 3.95}, "lowest_mixture_of_other_formulas": [{"formula": "Ti2Pd3Zn", "space_group": "P4mm", "share_of_atoms": 0.75, "formation_energy_eV_per_atom": -0.617, "structure_is_by_analogy": true}, {"formula": "PdZn", "space_group": "P4/mmm", "share_of_atoms": 0.25, "formation_energy_eV_per_atom": -0.596, "structure_is_from": "the Materials Project"}], "energy_above_that_mixture_meV_per_atom": -22}, "structure": {"cell": {"a": 3.953, "c": 7.437}, "sites": [["Ti", "2a", 0, 0, 0], ["Pd", "4d", 0, 0.5, 0.25], ["Zn", "2b", 0, 0, 0.5]], "relaxed_in": "r²SCAN", "before_relaxation": {"source": "a calculated one from the Alexandria database", "space_group": "I4/mmm", "cell": {"a": 3.99, "c": 7.493}, "sites": [["Ti", "2a", 0, 0, 0], ["Pd", "4d", 0, 0.5, 0.25], ["Zn", "2b", 0, 0, 0.5]]}}, "notes_on_the_results": {"notes": ["Learned potentials relaxed some other structures of this formula and put them higher, and DFT didn't calculate them, so one may still be lower. The nearest is in space group Fm-3m, and is estimated to lie about 40 meV per atom higher.", "The relaxed crystal is itself among the listed phases, one from Alexandria.", "No lower state came from starting with parallel or opposed spins."]}, "run_times": {"relaxation_and_ground_state": ["The learned potential PET-MAD, first guess at the structure, which DFT may not use (4 atoms): 11 s on 4 vCPUs (Intel Xeon).", "r²SCAN single point, 8 runs: from 4 s (4 atoms, 147 k-points, spin-polarised) to 22 s (8 atoms, 300 k-points, spin-polarised, light settings) on 4 vCPUs (AMD EPYC), summing to 80 s.", "r²SCAN relaxation (4 atoms, 800 k-points, 6 steps): 8 s on 4 vCPUs (AMD EPYC).", "r²SCAN relaxation (4 atoms, 3,456 k-points, 5 steps): 9 s on 16 vCPUs (AMD EPYC).", "r²SCAN single point with band energies (4 atoms, 800 k-points, bands at 301 k-points): 8 s on 4 vCPUs (AMD EPYC).", "Together these used 9.5 vCPU-minutes."]}}